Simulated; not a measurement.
{"subject": "A step of wet etching: the Si–N bond of Si(SiH₃)(NH₂)₂–NHSiH₃, attacked in water by H₃PO₄, with 3 further water molecules", "context": "The cluster is a free molecule that stands for one site of silicon-rich nitride, with no lattice to hold it. The etchant is met in hot phosphoric acid. Clusters and etchants are crossed systematically, so this needn't be a workable etch, and one step's rate isn't a film's etch rate.", "cluster_smiles": "N[Si:1](N)([SiH3])[NH:2][SiH3]", "etchant_smiles": "[OH:3]P(O)(O)=O", "numbered_atoms": "1 is the centre, 2 leaves it, and 3 or an atom like it attacks. Protons on N, O, S and halogens are free to move, so the names are of the starting forms.", "total_charge": 0, "method": {"search": "A learned potential (OrbMol-v2), with a correction for the solvent that we fitted to DFT, searched at random for the complexes, intermediates and saddles, with protons passing directly or by way of the other molecules. It kept only paths on which the named etchant breaks the named bond, though a water may bind the centre too, and which leave the cluster's other bonds whole. So an attack by another of the molecules, on another bond or on a capping group may be faster. Most of that search ran on a quicker network that we taught to copy the potential, which then refined the lowest. All structures are closed shells, so no path by way of radicals, or of the solid's own electrons and holes, was searched.", "structures_and_vibrations": "B3LYP-D4 in PySCF, in a C-PCM continuum of water with SMD's radii (but at least 2 Å for metals), then converged the lowest candidates, followed each saddle downhill to both its ends by relaxations in short steps, and gave the vibrations, by differences of its forces. Its basis is def2-SVP on H to F, and def2-TZVP on heavier atoms without the main groups' f functions, with diffuse functions on N, chalcogens and halogens. Every structure, vibration and energy here is from DFT or beyond. ", "energies": "Final energies are single points by PySCF, in the def2-TZVPD basis with density fitting, in SMD's continuum of water at 25 °C, with SMD18's radii for Br and I and at least 2 Å for each metal. Elements past Kr have def2's scalar-relativistic core potentials, and there is no other relativity, no spin–orbit coupling and no counterpoise correction. The second continuum is C-PCM, with 1.2 times the van der Waals radii (1.32 Å for H, and at least 2.4 Å for metals) and no surface tensions. The values in a vacuum are on the same structures. There most ions with two or more negative charges don't bind their last electrons, which only the basis holds in. CCSD(T) is a composite estimate of its basis limit in a vacuum, with ωB97M-V's solvation energy added: Hartree–Fock in quadruple zeta, MP2's correlation extrapolated from triple and quadruple zeta (both by PySCF), and Psi4's DLPNO-CCSD(T) less its local MP2 in triple zeta, with its normal cut-offs, but for a tight one on pairs and looser ones on triples. The bases are jun-cc-pV(n+d)Z for H, B to F and Al to Cl, cc-pwCVnZ for the d block, and aug-cc-pwCVnZ less its highest diffuse shell for the heavier p block, with core potentials from Cu on. The d block's outer cores and the heavier p block's d shells are correlated, and other cores are frozen. On 14 small reactions of ours, the local approximation was 0.014 eV (0.6% of their mean size) from canonical CCSD(T) on average, and at most 0.04 eV (3%), and bound every complex a little too weakly.", "charges_and_bond_orders": "Charges, Wiberg's bond orders (both in intrinsic atomic orbitals) and frontier levels are ωB97M-V's in SMD. Atoms are numbered by their lines in that point's own structure, and angles are in degrees.", "free_energies": "A free energy adds to each method's energy the zero-point and thermal terms of a rigid rotor and harmonic oscillator, with Grimme's free-rotor entropy for soft modes, at 1 mol/L. Each state is the lowest arrangement that was found for it, with no symmetry number or entropy of conformers, so values are for one bond. Changes of conformer and of hydrogen bonds, the moves of protons away from an intermediate's centre or within the reactants' and products' complexes, and a metal's uptake of water are all taken to be fast.", "barriers_and_rates": "The barrier is the largest rise in free energy along the path, from the separate reactants, their complex, or any intermediate that is reached before that rise's top. B3LYP-D4, with estimated thermal terms, judges which minima off the path are so reached. But where such a minimum seemed deep enough to raise the barrier, and its way in lay within about 30 kJ/mol of that top, ωB97M-V at 25 °C settles it for all methods. Every method's barrier is along the path that is lowest by ωB97M-V, which needn't be its own lowest. Rates are Eyring's, with no tunnelling or recrossing. The continuum is that of pure water at 25 °C at every temperature, which is a rough stand-in for a hot or concentrated bath, and its own entropy is counted in the energy. Bringing molecules together costs a gas's entropy here, so a barrier from the separate reactants probably grows too fast with temperature, by roughly 15 kJ/mol in 100 K, and these rates give no reliable activation energy."}, "known_errors": "These calculations missed their check against measurements, in every method. On 31 measured rates of molecules in water, ωB97M-V's barriers are 13 kJ/mol (17%) off on average, which is over a hundredfold in rate. It orders 49 of 53 clearly different pairs of molecules' rates rightly, but its differences are about as far off as the measured ones are large. Against 19 etch rates of Si, Ge and their compounds, each taken as one site's barrier, it's 27 kJ/mol (30%) off, and orders only 16 of 21 clear pairs rightly, so it doesn't predict selectivities. Its 22 activation energies are 30 kJ/mol (51%) too low on average. No molecule tested an oxidation, fluoride's attack on Si, or any bond of Si or Ge but Si–O, and nothing tested HfO₂, ZrO₂, a low-k film or any III–V compound but AlN. For Si–N bonds, ωB97M-V's barriers are 38 kJ/mol (40%) too low on average against six etch rates of silicon nitride, and they wrongly make it faster than silica in dilute HF. In our own tests, three new searches in place of the one, with an earlier and less thorough way of following them up, moved 102 barriers by 4 kJ/mol (6%) on average, 13 of them by over 10, and by at most 26. Converging and vibrating the structures again in a triple-zeta basis on every atom moved 21 smaller cases' barriers by 1.2 kJ/mol (1.4%) on average, and by at most 4. The forces leave out the grid's response. Adding it, on a finer grid, moved 34 structures' free energies by 0.3 kJ/mol on average (0.4% of a typical barrier), and by at most 3.", "separate_reactants": {"about": "The zero of every level is the cluster alone at 1 mol/L, and the etchant together with its waters at 1 mol/L, each in the continuum.", "cluster": {"centre": "Si2", "centre's_charge": 1.38, "centre's_neighbours": [{"atoms": "Si2–N5", "group": "NH(Si), which leaves", "length_ang": 1.729, "bond_order": 0.77, "charge": -1.19, "hydrogen_bonds_accepted": 0}, {"atoms": "Si2–N1", "group": "NH₂", "length_ang": 1.723, "bond_order": 0.83, "charge": -1.04, "hydrogen_bonds_accepted": 0, "angle_from_the_leaving_atom": 106}, {"atoms": "Si2–N3", "group": "NH₂", "length_ang": 1.726, "bond_order": 0.81, "charge": -1.04, "hydrogen_bonds_accepted": 0, "angle_from_the_leaving_atom": 103}, {"atoms": "Si2–Si4", "group": "SiH₃", "length_ang": 2.352, "bond_order": 0.91, "charge": 0.29, "angle_from_the_leaving_atom": 114}], "highest_filled_eV": -9.149, "lowest_empty_eV": 0.913}, "etchant_with_its_waters": {"molecules": "H₃PO₄ + 3 H₂O", "highest_filled_eV": -11.023, "imaginary_modes_counted_as_real_per_cm": ["14i"]}}, "mechanism": "associative: the centre takes a new group, and the bond breaks afterwards", "lowest_path_found": [{"point": "the reactants' complex", "molecules": "Si₃H₁₂N₃⁺ + H₂PO₄⁻ + 3 H₂O", "free_energy_at_25_C_kJ_per_mol": {"ωB97M-V": -0.8, "PBE0-D3(BJ)": -11.9, "r²SCAN-D4": -9.7, "LC-ωPBE-D3(BJ)": -8.8, "ωB97M-V in C-PCM": 5.6}, "energy_without_thermal_terms_by_ωB97M-V_kJ_per_mol": -77.4, "centre": "Si2", "centre's_charge": 1.35, "centre's_neighbours": [{"atoms": "Si2–N5", "group": "NH(Si), which leaves", "length_ang": 1.7, "bond_order": 0.89, "charge": -1.16, "hydrogen_bonds_accepted": 0}, {"atoms": "Si2–N1", "group": "NH₃", "length_ang": 1.834, "bond_order": 0.59, "charge": -0.8, "hydrogen_bonds_accepted": 0, "angle_from_the_leaving_atom": 108}, {"atoms": "Si2–N3", "group": "NH₂", "length_ang": 1.735, "bond_order": 0.8, "charge": -0.99, "hydrogen_bonds_accepted": 1, "angle_from_the_leaving_atom": 109}, {"atoms": "Si2–Si4", "group": "SiH₃", "length_ang": 2.346, "bond_order": 0.93, "charge": 0.36, "angle_from_the_leaving_atom": 114}]}, {"point": "held point 1", "what": "No lower saddle was found for this part, in which Si2–O9 forms and H22 moves from O11 to N1. In its place this is the structure relaxed with Si2–O9 held apart, from which DFT falls to the bonded side when it's let go.", "force_left_on_that_bond_eV_per_ang": 0.15, "free_energy_at_25_C_kJ_per_mol": {"ωB97M-V": 15.7, "PBE0-D3(BJ)": 11.4, "r²SCAN-D4": 14.3, "LC-ωPBE-D3(BJ)": 8.4, "ωB97M-V in C-PCM": 28.1}, "energy_without_thermal_terms_by_ωB97M-V_kJ_per_mol": -45.8, "centre": "Si2", "centre's_charge": 1.36, "centre's_neighbours": [{"atoms": "Si2–N5", "group": "NH(Si), which leaves", "length_ang": 1.704, "bond_order": 0.85, "charge": -1.18, "hydrogen_bonds_accepted": 0}, {"atoms": "Si2–N1", "group": "NH₂", "length_ang": 1.72, "bond_order": 0.85, "charge": -0.99, "hydrogen_bonds_accepted": 1, "angle_from_the_leaving_atom": 110}, {"atoms": "Si2–N3", "group": "NH₃", "length_ang": 1.864, "bond_order": 0.57, "charge": -0.78, "hydrogen_bonds_accepted": 0, "angle_from_the_leaving_atom": 102}, {"atoms": "Si2–Si4", "group": "SiH₃", "length_ang": 2.347, "bond_order": 0.93, "charge": 0.37, "angle_from_the_leaving_atom": 119}, {"atoms": "Si2–O9", "group": "O(P)", "length_ang": 3.365, "bond_order": 0, "charge": -1.05, "hydrogen_bonds_accepted": 1, "angle_from_the_leaving_atom": 78}], "other_imaginary_modes_counted_as_real_per_cm": ["19i"]}, {"point": "intermediate 1", "what": "an adduct", "molecules": "Si₃H₁₄PN₃O₄ + 3 H₂O", "free_energy_at_25_C_kJ_per_mol": {"ωB97M-V": -58.9, "PBE0-D3(BJ)": -63.3, "r²SCAN-D4": -65.8, "LC-ωPBE-D3(BJ)": -67.2, "ωB97M-V in C-PCM": -50.9}, "energy_without_thermal_terms_by_ωB97M-V_kJ_per_mol": -145.6, "centre": "Si2", "centre's_charge": 1.37, "centre's_neighbours": [{"atoms": "Si2–N5", "group": "NH(Si), which leaves", "length_ang": 1.724, "bond_order": 0.81, "charge": -1.17, "hydrogen_bonds_accepted": 0}, {"atoms": "Si2–N1", "group": "NH₃", "length_ang": 2.002, "bond_order": 0.44, "charge": -0.77, "hydrogen_bonds_accepted": 0, "angle_from_the_leaving_atom": 90}, {"atoms": "Si2–N3", "group": "NH₃", "length_ang": 2.0, "bond_order": 0.45, "charge": -0.77, "hydrogen_bonds_accepted": 0, "angle_from_the_leaving_atom": 92}, {"atoms": "Si2–Si4", "group": "SiH₃", "length_ang": 2.354, "bond_order": 0.91, "charge": 0.32, "angle_from_the_leaving_atom": 123}, {"atoms": "Si2–O7", "group": "O(P)", "length_ang": 1.673, "bond_order": 0.66, "charge": -0.99, "hydrogen_bonds_accepted": 0, "angle_from_the_leaving_atom": 122}]}, {"point": "saddle 1", "what": "Between the two ends of its descents, H31 moves from N3 to O13 and H32 moves from O13 to O9.", "unstable_mode_per_cm": "552i", "that_mode_mostly_changes": ["N3–H31", "O9–H32", "O13–H32", "O13–H31"], "free_energy_at_25_C_kJ_per_mol": {"ωB97M-V": -17.4, "PBE0-D3(BJ)": -31.1, "r²SCAN-D4": -34.9, "LC-ωPBE-D3(BJ)": -29.7, "ωB97M-V in C-PCM": -9.0}, "energy_without_thermal_terms_by_ωB97M-V_kJ_per_mol": -93.2, "centre": "Si2", "centre's_charge": 1.37, "centre's_neighbours": [{"atoms": "Si2–N5", "group": "NH(Si), which leaves", "length_ang": 1.731, "bond_order": 0.8, "charge": -1.16, "hydrogen_bonds_accepted": 0}, {"atoms": "Si2–N1", "group": "NH₃", "length_ang": 2.076, "bond_order": 0.39, "charge": -0.77, "hydrogen_bonds_accepted": 0, "angle_from_the_leaving_atom": 88}, {"atoms": "Si2–N3", "group": "NH₂", "length_ang": 1.787, "bond_order": 0.69, "charge": -0.94, "hydrogen_bonds_accepted": 1, "angle_from_the_leaving_atom": 119}, {"atoms": "Si2–Si4", "group": "SiH₃", "length_ang": 2.348, "bond_order": 0.9, "charge": 0.32, "angle_from_the_leaving_atom": 121}, {"atoms": "Si2–O11", "group": "O(P)", "length_ang": 1.792, "bond_order": 0.49, "charge": -0.99, "hydrogen_bonds_accepted": 0, "angle_from_the_leaving_atom": 91}], "other_changing_bonds": [{"atoms": "N3–H31", "length_ang": 1.465, "bond_order": 0.3}, {"atoms": "O9–H32", "length_ang": 1.316, "bond_order": 0.33}, {"atoms": "O13–H31", "length_ang": 1.102, "bond_order": 0.55}, {"atoms": "O13–H32", "length_ang": 1.12, "bond_order": 0.51}]}, {"point": "intermediate 2", "what": "an adduct", "molecules": "Si₃H₁₄PN₃O₄ + 3 H₂O", "free_energy_at_25_C_kJ_per_mol": {"ωB97M-V": -34.1, "PBE0-D3(BJ)": -39.2, "r²SCAN-D4": -40.0, "LC-ωPBE-D3(BJ)": -41.1, "ωB97M-V in C-PCM": -30.1}, "energy_without_thermal_terms_by_ωB97M-V_kJ_per_mol": -118.7, "centre": "Si2", "centre's_charge": 1.37, "centre's_neighbours": [{"atoms": "Si2–N5", "group": "NH(Si), which leaves", "length_ang": 1.734, "bond_order": 0.78, "charge": -1.17, "hydrogen_bonds_accepted": 0}, {"atoms": "Si2–N1", "group": "NH₃", "length_ang": 2.052, "bond_order": 0.4, "charge": -0.77, "hydrogen_bonds_accepted": 0, "angle_from_the_leaving_atom": 90}, {"atoms": "Si2–N3", "group": "NH₂", "length_ang": 1.751, "bond_order": 0.77, "charge": -0.99, "hydrogen_bonds_accepted": 1, "angle_from_the_leaving_atom": 123}, {"atoms": "Si2–Si4", "group": "SiH₃", "length_ang": 2.354, "bond_order": 0.89, "charge": 0.29, "angle_from_the_leaving_atom": 117}, {"atoms": "Si2–O11", "group": "O(P)", "length_ang": 1.827, "bond_order": 0.46, "charge": -0.97, "hydrogen_bonds_accepted": 0, "angle_from_the_leaving_atom": 90}]}, {"point": "saddle 2", "what": "Between the two ends of its descents, H26 moves from O12 to N5, H29 moves from O14 to O12 and H34 moves from O10 to O14.", "unstable_mode_per_cm": "685i", "that_mode_mostly_changes": ["N5–H26", "O12–H26"], "free_energy_at_25_C_kJ_per_mol": {"ωB97M-V": 9.1, "PBE0-D3(BJ)": -4.9, "r²SCAN-D4": -7.1, "LC-ωPBE-D3(BJ)": -5.8, "ωB97M-V in C-PCM": 27.8}, "energy_without_thermal_terms_by_ωB97M-V_kJ_per_mol": -72.5, "centre": "Si2", "centre's_charge": 1.35, "centre's_neighbours": [{"atoms": "Si2–N5", "group": "NH(Si), which leaves", "length_ang": 1.804, "bond_order": 0.66, "charge": -1.07, "hydrogen_bonds_accepted": 1}, {"atoms": "Si2–N1", "group": "NH₃", "length_ang": 2.082, "bond_order": 0.39, "charge": -0.77, "hydrogen_bonds_accepted": 0, "angle_from_the_leaving_atom": 87}, {"atoms": "Si2–N3", "group": "NH₂", "length_ang": 1.736, "bond_order": 0.81, "charge": -0.99, "hydrogen_bonds_accepted": 1, "angle_from_the_leaving_atom": 120}, {"atoms": "Si2–Si4", "group": "SiH₃", "length_ang": 2.349, "bond_order": 0.91, "charge": 0.32, "angle_from_the_leaving_atom": 118}, {"atoms": "Si2–O11", "group": "O(P)", "length_ang": 1.767, "bond_order": 0.52, "charge": -0.99, "hydrogen_bonds_accepted": 0, "angle_from_the_leaving_atom": 89}], "other_changing_bonds": [{"atoms": "N5–H26", "length_ang": 1.39, "bond_order": 0.34}, {"atoms": "O12–H26", "length_ang": 1.15, "bond_order": 0.49}, {"atoms": "O12–H29", "length_ang": 1.046, "bond_order": 0.62}, {"atoms": "O14–H29", "length_ang": 1.477, "bond_order": 0.22}]}, {"point": "intermediate 3", "what": "an adduct", "molecules": "Si₃H₁₄PN₃O₄ + 3 H₂O", "free_energy_at_25_C_kJ_per_mol": {"ωB97M-V": -36.6, "PBE0-D3(BJ)": -42.4, "r²SCAN-D4": -42.9, "LC-ωPBE-D3(BJ)": -45.4, "ωB97M-V in C-PCM": -28.3}, "energy_without_thermal_terms_by_ωB97M-V_kJ_per_mol": -130.5, "centre": "Si2", "centre's_charge": 1.36, "centre's_neighbours": [{"atoms": "Si2–N5", "group": "NH₂(Si), which leaves", "length_ang": 2.03, "bond_order": 0.42, "charge": -0.94, "hydrogen_bonds_accepted": 0}, {"atoms": "Si2–N1", "group": "NH₃", "length_ang": 1.975, "bond_order": 0.47, "charge": -0.77, "hydrogen_bonds_accepted": 0, "angle_from_the_leaving_atom": 173}, {"atoms": "Si2–N3", "group": "NH₂", "length_ang": 1.734, "bond_order": 0.81, "charge": -1.0, "hydrogen_bonds_accepted": 1, "angle_from_the_leaving_atom": 89}, {"atoms": "Si2–Si4", "group": "SiH₃", "length_ang": 2.354, "bond_order": 0.91, "charge": 0.32, "angle_from_the_leaving_atom": 94}, {"atoms": "Si2–O11", "group": "O(P)", "length_ang": 1.672, "bond_order": 0.66, "charge": -0.98, "hydrogen_bonds_accepted": 0, "angle_from_the_leaving_atom": 85}]}, {"point": "held point 2", "what": "No lower saddle was found for this part, in which Si2–N5 breaks. In its place this is the structure relaxed with Si2–N5 held apart, from which DFT falls to the bonded side when it's let go.", "force_left_on_that_bond_eV_per_ang": 0.1, "free_energy_at_25_C_kJ_per_mol": {"ωB97M-V": -22.8, "PBE0-D3(BJ)": -28.9, "r²SCAN-D4": -30.3, "LC-ωPBE-D3(BJ)": -28.4, "ωB97M-V in C-PCM": -13.5}, "energy_without_thermal_terms_by_ωB97M-V_kJ_per_mol": -95.8, "centre": "Si2", "centre's_charge": 1.41, "centre's_neighbours": [{"atoms": "Si2–N5", "group": "NH₂(Si), which leaves", "length_ang": 3.417, "bond_order": 0, "charge": -1.03, "hydrogen_bonds_accepted": 0}, {"atoms": "Si2–N1", "group": "NH₃", "length_ang": 1.845, "bond_order": 0.6, "charge": -0.79, "hydrogen_bonds_accepted": 0, "angle_from_the_leaving_atom": 172}, {"atoms": "Si2–N3", "group": "NH₂", "length_ang": 1.713, "bond_order": 0.83, "charge": -1.01, "hydrogen_bonds_accepted": 1, "angle_from_the_leaving_atom": 70}, {"atoms": "Si2–Si4", "group": "SiH₃", "length_ang": 2.34, "bond_order": 0.93, "charge": 0.36, "angle_from_the_leaving_atom": 80}, {"atoms": "Si2–O11", "group": "O(P)", "length_ang": 1.633, "bond_order": 0.75, "charge": -0.97, "hydrogen_bonds_accepted": 0, "angle_from_the_leaving_atom": 78}]}, {"point": "the products' complex", "molecules": "Si₂H₈PN₂O₄⁻ + SiH₆N⁺ + 3 H₂O", "free_energy_at_25_C_kJ_per_mol": {"ωB97M-V": -30.8, "PBE0-D3(BJ)": -41.1, "r²SCAN-D4": -43.0, "LC-ωPBE-D3(BJ)": -40.3, "ωB97M-V in C-PCM": -19.3}, "energy_without_thermal_terms_by_ωB97M-V_kJ_per_mol": -104.7, "centre": "Si2", "centre's_charge": 1.42, "centre's_neighbours": [{"atoms": "Si2–N5", "group": "NH₃(Si), which leaves", "length_ang": 4.875, "bond_order": 0, "charge": -0.81, "hydrogen_bonds_accepted": 0}, {"atoms": "Si2–N1", "group": "NH₂", "length_ang": 1.687, "bond_order": 0.93, "charge": -1.03, "hydrogen_bonds_accepted": 0}, {"atoms": "Si2–N3", "group": "NH₃", "length_ang": 1.851, "bond_order": 0.56, "charge": -0.81, "hydrogen_bonds_accepted": 0}, {"atoms": "Si2–Si4", "group": "SiH₃", "length_ang": 2.338, "bond_order": 0.94, "charge": 0.34}, {"atoms": "Si2–O7", "group": "O(P)", "length_ang": 1.635, "bond_order": 0.76, "charge": -0.99, "hydrogen_bonds_accepted": 0}]}], "another_path": {"mechanism": "associative: the centre takes a new group, and the bond breaks afterwards", "points": ["the reactants' complex", "held point 1", "intermediate 1", {"point": "saddle 3", "what": "Between the two ends of its descents, H26 moves from O12 to N5 and H28 moves from O11 to O12.", "unstable_mode_per_cm": "912i", "that_mode_mostly_changes": ["O12–H26", "N5–H26"], "free_energy_at_25_C_kJ_per_mol": {"ωB97M-V": 15.5, "PBE0-D3(BJ)": -3.9, "r²SCAN-D4": -6.7, "LC-ωPBE-D3(BJ)": -1.7, "ωB97M-V in C-PCM": 42.3}, "energy_without_thermal_terms_by_ωB97M-V_kJ_per_mol": -70.6, "centre": "Si2", "centre's_charge": 1.35, "centre's_neighbours": [{"atoms": "Si2–N5", "group": "NH₂(Si), which leaves", "length_ang": 1.821, "bond_order": 0.65, "charge": -1.03, "hydrogen_bonds_accepted": 0}, {"atoms": "Si2–N1", "group": "NH₃", "length_ang": 2.016, "bond_order": 0.44, "charge": -0.77, "hydrogen_bonds_accepted": 0, "angle_from_the_leaving_atom": 89}, {"atoms": "Si2–N3", "group": "NH₃", "length_ang": 1.977, "bond_order": 0.47, "charge": -0.78, "hydrogen_bonds_accepted": 0, "angle_from_the_leaving_atom": 90}, {"atoms": "Si2–Si4", "group": "SiH₃", "length_ang": 2.358, "bond_order": 0.93, "charge": 0.35, "angle_from_the_leaving_atom": 120}, {"atoms": "Si2–O7", "group": "O(P)", "length_ang": 1.636, "bond_order": 0.75, "charge": -0.98, "hydrogen_bonds_accepted": 0, "angle_from_the_leaving_atom": 118}], "other_changing_bonds": [{"atoms": "N5–H26", "length_ang": 1.248, "bond_order": 0.47}, {"atoms": "O11–H28", "length_ang": 1.561, "bond_order": 0.17}, {"atoms": "O12–H26", "length_ang": 1.277, "bond_order": 0.37}, {"atoms": "O12–H28", "length_ang": 1.023, "bond_order": 0.67}]}, {"point": "intermediate 4", "what": "an adduct", "molecules": "Si₃H₁₄PN₃O₄ + 3 H₂O", "free_energy_at_25_C_kJ_per_mol": {"ωB97M-V": -5.0, "PBE0-D3(BJ)": -14.8, "r²SCAN-D4": -16.7, "LC-ωPBE-D3(BJ)": -17.7, "ωB97M-V in C-PCM": 14.6}, "energy_without_thermal_terms_by_ωB97M-V_kJ_per_mol": -104.0, "centre": "Si2", "centre's_charge": 1.34, "centre's_neighbours": [{"atoms": "Si2–N5", "group": "NH₂(Si), which leaves", "length_ang": 2.001, "bond_order": 0.45, "charge": -0.94, "hydrogen_bonds_accepted": 0}, {"atoms": "Si2–N1", "group": "NH₃", "length_ang": 1.953, "bond_order": 0.49, "charge": -0.78, "hydrogen_bonds_accepted": 0, "angle_from_the_leaving_atom": 171}, {"atoms": "Si2–N3", "group": "NH₃", "length_ang": 1.861, "bond_order": 0.6, "charge": -0.78, "hydrogen_bonds_accepted": 0, "angle_from_the_leaving_atom": 88}, {"atoms": "Si2–Si4", "group": "SiH₃", "length_ang": 2.351, "bond_order": 0.93, "charge": 0.36, "angle_from_the_leaving_atom": 95}, {"atoms": "Si2–O11", "group": "O(P)", "length_ang": 1.64, "bond_order": 0.75, "charge": -0.98, "hydrogen_bonds_accepted": 0, "angle_from_the_leaving_atom": 85}]}, {"point": "saddle 4", "what": "Between the two ends of its descents, H17 moves from N3 to O13 and H22 moves from O13 to O9.", "unstable_mode_per_cm": "929i", "that_mode_mostly_changes": ["N3–H17", "O13–H17"], "free_energy_at_25_C_kJ_per_mol": {"ωB97M-V": 2.4, "PBE0-D3(BJ)": -13.6, "r²SCAN-D4": -18.3, "LC-ωPBE-D3(BJ)": -13.0, "ωB97M-V in C-PCM": 20.5}, "energy_without_thermal_terms_by_ωB97M-V_kJ_per_mol": -86.6, "centre": "Si2", "centre's_charge": 1.35, "centre's_neighbours": [{"atoms": "Si2–N5", "group": "NH₂(Si), which leaves", "length_ang": 2.029, "bond_order": 0.42, "charge": -0.94, "hydrogen_bonds_accepted": 0}, {"atoms": "Si2–N1", "group": "NH₃", "length_ang": 1.965, "bond_order": 0.48, "charge": -0.77, "hydrogen_bonds_accepted": 0, "angle_from_the_leaving_atom": 173}, {"atoms": "Si2–N3", "group": "NH₂", "length_ang": 1.796, "bond_order": 0.69, "charge": -0.89, "hydrogen_bonds_accepted": 1, "angle_from_the_leaving_atom": 88}, {"atoms": "Si2–Si4", "group": "SiH₃", "length_ang": 2.351, "bond_order": 0.92, "charge": 0.34, "angle_from_the_leaving_atom": 94}, {"atoms": "Si2–O11", "group": "O(P)", "length_ang": 1.65, "bond_order": 0.72, "charge": -0.98, "hydrogen_bonds_accepted": 0, "angle_from_the_leaving_atom": 85}], "other_changing_bonds": [{"atoms": "N3–H17", "length_ang": 1.327, "bond_order": 0.4}, {"atoms": "O9–H22", "length_ang": 1.521, "bond_order": 0.2}, {"atoms": "O13–H17", "length_ang": 1.194, "bond_order": 0.44}, {"atoms": "O13–H22", "length_ang": 1.037, "bond_order": 0.64}]}, "intermediate 3", "held point 2", "the products' complex"]}, "net_reaction": {"about": "That bond's reaction with the neutral reagent, between separate molecules in the continuum with no explicit water, each at 1 mol/L but for water, which is pure. The form of N[Si](N)([SiH3])OP(=O)(O)O that is used has NH₃(Si) and O(P) in place of the named form's NH₂(Si) and OH(P), since none was found that is clearly lower by ωB97M-V. Against eight measured equilibria, ωB97M-V's net reactions are 28 kJ/mol (109%) too favourable for the four in which HF replaces a borate's OH, and 6 (47%) off on average for the rest.", "smiles": "N[Si](N)([SiH3])N[SiH3] + O=P(O)(O)O >> N[SiH3] + N[Si](N)([SiH3])OP(=O)(O)O", "free_energy_at_25_C_kJ_per_mol": {"ωB97M-V": -61.3, "PBE0-D3(BJ)": -61.8, "r²SCAN-D4": -65.3, "LC-ωPBE-D3(BJ)": -65.0, "CCSD(T)": -59.8, "ωB97M-V in C-PCM": -53.1}, "energy_without_thermal_terms_by_ωB97M-V_kJ_per_mol": -74.2}, "other_saddles_or_held_points": {"about": "These are the structures' own B3LYP-D4 energies, with no thermal terms, above the reactants' complex. None is on the paths above.", "list": [{"between": ["the products' complex", "an adduct"], "is_a_saddle": true, "energy_kJ_per_mol": 0.2, "changing_bonds_ang": ["Si–N 2.71"]}, {"between": ["intermediate 4", "an adduct"], "is_a_saddle": true, "energy_kJ_per_mol": 4.2, "changing_bonds_ang": ["Si–O 2.47"]}, {"between": ["the products' complex", "intermediate 4"], "is_a_saddle": true, "energy_kJ_per_mol": 7.0, "changing_bonds_ang": ["Si–N 3.24"]}, {"between": ["an adduct", "an adduct"], "is_a_saddle": true, "energy_kJ_per_mol": 27.6, "changing_bonds_ang": ["N–H 1.72", "O–H 1.59", "O–H 1.24", "O–H 1.02", "O–H 1.19", "O–H 1.02"]}]}, "starts_in_the_search": 10143, "series": ["Si–NHSiH₃, with NH₂ or SiH₃ on the centre, in which what changes is the number of SiH₃ groups on the centre", "Si(SiH₃)(NH₂)₂–NHSiH₃ with each etchant"], "structures_ang": {"the separate cluster": ["N -1.863 0.759 1.102", "Si -0.339 0.239 0.487", "N 1.097 1.177 0.689", "Si 0.111 -1.832 1.507", "N -0.532 0.161 -1.229", "Si 0.711 0.241 -2.428", "H -2.314 1.584 0.705", "H -2.051 0.699 2.101", "H 1.603 1.142 1.572", "H 1.153 2.115 0.291", "H 0.296 -1.729 2.983", "H -1.001 -2.795 1.269", "H 1.352 -2.442 0.951", "H -1.458 -0.099 -1.568", "H 1.833 -0.691 -2.141", "H 0.105 -0.131 -3.733", "H 1.297 1.601 -2.558"], "the reactants' complex": ["N -1.603 0.146 0.885", "Si -1.288 -0.842 -0.628", "N -1.756 0.305 -1.843", "Si -2.558 -2.807 -0.456", "N 0.386 -1.118 -0.743", "Si 1.329 -2.539 -0.411", "O 2.152 3.008 -0.721", "P 0.657 2.982 -0.634", "O 0.205 4.530 -0.712", "O 0.060 2.337 -1.962", "O 0.029 2.335 0.578", "O 1.712 0.749 2.108", "O -0.043 -1.197 2.813", "O 3.562 0.807 0.008", "H -1.080 1.058 0.805", "H -1.215 -0.343 1.725", "H -0.212 -1.111 3.763", "H -1.679 -0.029 -2.807", "H -2.252 -3.696 -1.604", "H -2.291 -3.520 0.818", "H -3.991 -2.414 -0.505", "H 3.061 1.595 -0.327", "H 0.377 -3.639 -0.132", "H 2.169 -2.892 -1.583", "H 2.224 -2.351 0.756", "H -0.756 4.659 -0.640", "H 0.939 -0.286 -0.973", "H 1.104 1.354 1.623", "H 2.415 0.571 1.446", "H -2.592 0.359 1.063", "H -2.682 0.725 -1.731", "H 0.681 -0.546 2.615", "H -0.648 1.622 -1.856", "H 3.586 0.187 -0.735"], "held point 1": ["N -1.279 1.509 -0.709", "Si -0.684 1.284 0.890", "N -1.027 2.851 1.840", "Si -1.869 -0.417 1.990", "N 1.019 1.253 0.887", "Si 2.182 0.741 -0.302", "O -2.057 -2.789 -1.532", "P -0.615 -2.056 -1.668", "O -0.056 -1.800 -0.300", "O 0.154 -2.900 -2.639", "O -0.941 -0.665 -2.385", "O 1.653 -3.668 0.755", "O 1.977 -4.738 -1.857", "O 0.302 4.808 0.313", "H -0.873 2.276 -1.252", "H -2.296 1.536 -0.811", "H -0.676 2.829 2.807", "H -0.558 3.660 1.360", "H -2.772 -1.115 1.042", "H -2.705 0.195 3.061", "H -0.930 -1.374 2.620", "H -1.043 0.108 -1.752", "H 2.773 -0.585 0.000", "H 3.294 1.728 -0.317", "H 1.533 0.715 -1.628", "H -2.622 -2.397 -0.846", "H -2.031 3.070 1.902", "H 1.025 -2.974 0.440", "H 1.322 -4.062 -2.173", "H 1.883 -4.136 -0.076", "H 1.180 4.455 0.097", "H 2.816 -4.485 -2.270", "H 0.479 5.672 0.720", "H 1.441 1.474 1.794"], "intermediate 1": ["N -0.141 2.080 -1.080", "Si 0.181 0.107 -0.955", "N 0.354 -1.871 -0.725", "Si -0.003 -0.123 -3.291", "N 1.688 0.397 -0.168", "Si 2.961 -0.621 0.426", "O -1.259 0.042 -0.104", "P -1.901 -0.434 1.277", "O -2.880 -1.534 0.987", "O -2.405 0.793 1.989", "O -0.677 -1.082 2.079", "O 0.912 0.753 3.169", "O -2.341 -2.846 -1.331", "O -0.494 2.685 1.797", "H 0.580 2.602 -1.588", "H -0.208 2.479 -0.126", "H 0.423 -2.149 0.262", "H 1.130 -2.314 -1.227", "H 0.719 0.983 -3.977", "H 0.556 -1.415 -3.770", "H -1.431 -0.057 -3.710", "H -2.731 -2.335 -2.055", "H 3.565 -1.439 -0.660", "H 2.482 -1.571 1.461", "H 3.999 0.262 1.005", "H 1.923 1.382 -0.052", "H -0.066 -0.412 2.513", "H 0.518 1.558 2.752", "H 0.736 0.852 4.117", "H -1.035 2.288 -1.536", "H -0.518 -2.316 -1.069", "H -2.614 -2.368 -0.505", "H -0.733 3.530 2.205", "H -1.291 2.095 1.892"], "saddle 1": ["N 1.859 -2.225 -1.566", "Si 0.627 -0.766 -0.751", "N -0.203 -2.081 0.130", "Si 2.478 0.293 0.231", "N 0.125 -0.384 -2.362", "Si -0.872 0.946 -2.848", "O -1.770 2.265 1.108", "P -1.646 0.783 0.900", "O -2.926 0.104 0.415", "O -1.273 0.032 2.261", "O -0.469 0.486 -0.086", "O 0.323 3.502 2.260", "O -2.650 -2.087 -0.601", "O 0.613 1.211 3.691", "H 2.404 -2.724 -0.856", "H 2.538 -1.828 -2.223", "H -0.381 -1.842 1.110", "H 0.233 -3.003 0.121", "H 2.485 0.082 1.706", "H 3.794 -0.190 -0.277", "H 2.421 1.762 -0.005", "H -2.732 -2.025 -1.568", "H -2.283 0.832 -2.407", "H -0.867 0.938 -4.337", "H -0.360 2.267 -2.403", "H -0.475 3.116 1.808", "H 0.541 -0.896 -3.138", "H -0.010 4.254 2.772", "H 1.483 0.830 3.497", "H 1.338 -2.941 -2.086", "H -1.579 -2.188 -0.363", "H -2.849 -1.073 -0.169", "H 0.613 2.097 3.244", "H -0.530 0.455 2.793"], "intermediate 2": ["N 1.416 -2.566 -1.742", "Si 0.500 -0.918 -0.932", "N -0.297 -1.996 0.195", "Si -0.527 -0.431 -2.994", "N 2.057 -0.212 -0.642", "Si 2.391 1.346 0.031", "O -1.491 2.579 0.703", "P -1.510 1.094 0.573", "O -2.835 0.639 -0.144", "O -1.565 0.336 1.959", "O -0.291 0.562 -0.207", "O -0.034 3.650 2.737", "O -3.026 -1.960 -0.375", "O 0.199 1.119 3.698", "H 2.032 -3.045 -1.075", "H 1.995 -2.331 -2.554", "H -0.513 -1.600 1.110", "H 0.069 -2.938 0.323", "H -0.233 0.980 -3.375", "H -0.060 -1.289 -4.122", "H -2.009 -0.563 -2.941", "H -3.214 -2.217 -1.291", "H 1.802 2.471 -0.738", "H 3.872 1.502 -0.008", "H 1.969 1.491 1.445", "H 0.787 4.013 2.370", "H 2.884 -0.734 -0.926", "H -0.547 3.327 1.953", "H 1.075 0.770 3.469", "H 0.740 -3.266 -2.065", "H -2.047 -2.127 -0.249", "H -2.968 -0.362 -0.255", "H 0.229 2.076 3.433", "H -0.851 0.601 2.634"], "saddle 2": ["N 1.143 -2.043 -1.465", "Si 0.167 -0.350 -0.747", "N -0.694 -1.415 0.320", "Si -0.601 0.145 -2.912", "N 1.791 0.271 -0.267", "Si 2.047 2.027 -0.132", "O -1.624 3.134 0.968", "P -1.734 1.650 0.810", "O -3.088 1.375 -0.017", "O -1.765 0.809 2.072", "O -0.567 1.130 -0.120", "O 2.196 -0.620 2.076", "O -3.409 -1.280 -0.469", "O 0.355 0.323 3.521", "H 1.685 -2.532 -0.743", "H 1.795 -1.844 -2.230", "H -1.031 -0.998 1.189", "H -0.376 -2.368 0.483", "H 0.050 1.392 -3.402", "H -0.329 -0.917 -3.922", "H -2.068 0.387 -2.898", "H -3.530 -1.453 -1.415", "H 1.445 2.784 -1.249", "H 3.521 2.203 -0.184", "H 1.560 2.513 1.173", "H 2.008 -0.242 1.006", "H 2.568 -0.156 -0.779", "H 2.120 -1.590 2.078", "H 1.435 -0.243 2.687", "H 0.473 -2.727 -1.834", "H -2.454 -1.484 -0.287", "H -3.275 0.411 -0.189", "H 0.638 1.159 3.921", "H -0.451 0.548 2.957"], "intermediate 3": ["N -0.168 -0.438 -2.265", "Si -0.621 -0.633 -0.353", "N -2.076 0.277 -0.599", "Si -0.601 -2.982 -0.504", "N -0.977 -0.627 1.645", "Si 0.347 -1.305 2.664", "O 3.057 0.890 -0.794", "P 1.783 1.367 -0.161", "O 1.019 2.267 -1.243", "O 1.876 2.092 1.153", "O 0.822 0.109 0.050", "O -0.567 2.260 2.288", "O -1.332 3.028 -0.266", "O 2.634 -1.211 -2.458", "H 0.778 -0.818 -2.465", "H -0.830 -0.890 -2.904", "H -1.700 2.127 -0.443", "H -2.489 0.293 -1.530", "H 0.768 -3.519 -0.720", "H -1.435 -3.384 -1.671", "H -1.171 -3.615 0.715", "H 0.161 2.664 -0.898", "H -0.275 -1.963 3.833", "H 1.219 -0.195 3.082", "H 1.085 -2.298 1.858", "H -1.874 -1.082 1.853", "H -1.090 0.369 1.913", "H -0.560 2.693 3.154", "H 0.381 2.228 1.987", "H -0.129 0.553 -2.532", "H -2.818 0.223 0.097", "H -1.150 2.988 0.699", "H 3.066 -1.028 -3.305", "H 2.865 -0.440 -1.878"], "held point 2": ["N -0.282 -0.260 -2.678", "Si -0.532 -0.601 -0.882", "N -1.971 0.271 -0.557", "Si -0.496 -2.927 -0.635", "N -1.321 -0.865 2.432", "Si 0.239 -1.266 3.064", "O 3.037 0.750 -1.053", "P 1.844 1.275 -0.314", "O 1.098 2.304 -1.277", "O 2.051 1.846 1.055", "O 0.775 0.065 -0.164", "O 2.393 -0.853 -3.127", "O -1.193 3.041 -0.209", "O -0.094 2.915 2.314", "H 0.695 -0.542 -2.969", "H -0.944 -0.760 -3.287", "H -1.585 2.144 -0.331", "H -2.704 0.255 -1.269", "H 0.904 -3.416 -0.593", "H -1.184 -3.507 -1.819", "H -1.217 -3.331 0.594", "H 0.247 2.690 -0.890", "H 0.217 -1.956 4.386", "H 1.001 -0.007 3.215", "H 0.931 -2.174 2.116", "H -2.011 -1.612 2.346", "H -1.773 -0.033 2.813", "H 2.723 -0.296 -2.371", "H 2.617 -1.765 -2.890", "H -0.373 0.742 -2.898", "H -2.379 0.099 0.363", "H -0.924 3.058 0.742", "H 0.711 2.489 1.917", "H -0.501 2.224 2.858"], "the products' complex": ["N 3.183 -0.569 -1.813", "Si 1.891 -0.603 -0.728", "N 2.509 -0.988 0.973", "Si 0.290 -2.203 -1.312", "N -2.958 -0.161 -0.485", "Si -4.310 0.699 0.364", "O 1.326 0.921 -0.548", "P 0.106 1.553 0.362", "O 0.791 2.274 1.506", "O -0.670 2.449 -0.581", "O -0.696 0.323 0.819", "O -1.975 1.376 -2.637", "O 3.259 1.477 2.140", "O 0.235 -1.321 2.679", "H -3.130 -1.164 -0.625", "H 3.910 0.144 -1.789", "H 2.983 -0.148 1.388", "H 3.175 -1.770 0.985", "H 0.938 -3.288 -2.094", "H -0.740 -1.549 -2.156", "H -0.347 -2.787 -0.107", "H 2.354 1.836 1.910", "H -5.523 0.531 -0.460", "H -4.442 0.060 1.687", "H -3.886 2.108 0.458", "H -2.037 -0.046 0.065", "H -2.740 0.263 -1.420", "H -1.346 0.881 -3.184", "H -1.422 1.799 -1.918", "H 3.469 -1.394 -2.335", "H 1.739 -1.223 1.645", "H 3.884 2.023 1.640", "H -0.194 -0.663 2.064", "H 0.375 -0.841 3.509"], "saddle 3": ["N -0.671 1.389 -1.274", "Si -0.454 -0.544 -0.741", "N -0.233 -2.419 -0.158", "Si -1.107 -1.180 -2.916", "N 1.298 -0.222 -0.364", "Si 2.501 0.174 -1.645", "O -1.547 -0.309 0.454", "P -1.821 0.242 1.976", "O -2.918 -0.636 2.520", "O -2.193 1.711 1.824", "O -0.476 0.067 2.711", "O 1.427 1.371 1.584", "O -0.299 3.317 0.981", "O 0.757 -2.278 2.542", "H -0.209 1.682 -2.141", "H -0.383 2.068 -0.553", "H 0.105 -2.489 0.827", "H 0.411 -2.971 -0.736", "H -1.133 -2.654 -3.084", "H -2.459 -0.625 -3.189", "H -0.155 -0.591 -3.895", "H -1.067 2.790 1.368", "H 2.586 -0.965 -2.582", "H 3.787 0.401 -0.954", "H 2.031 1.391 -2.333", "H 1.376 0.632 0.543", "H 1.684 -1.030 0.144", "H 0.729 0.887 2.152", "H 0.968 2.225 1.361", "H -1.672 1.565 -1.415", "H -1.135 -2.907 -0.184", "H -0.373 4.223 1.313", "H 0.374 -2.898 3.179", "H 0.271 -1.416 2.686"], "intermediate 4": ["N -0.078 -0.345 -2.189", "Si -0.500 -0.626 -0.303", "N -2.048 0.371 -0.567", "Si -0.759 -2.949 -0.556", "N -0.915 -0.615 1.654", "Si 0.409 -1.330 2.660", "O 3.139 0.877 -0.719", "P 1.814 1.443 -0.239", "O 1.028 2.175 -1.326", "O 1.892 2.205 1.074", "O 0.898 0.117 0.123", "O -0.537 2.225 2.182", "O -1.333 3.018 -0.385", "O 2.685 -1.232 -2.334", "H 0.826 -0.807 -2.412", "H -0.775 -0.655 -2.874", "H -1.844 1.420 -0.525", "H -2.484 0.204 -1.483", "H 0.542 -3.554 -0.937", "H -1.736 -3.183 -1.651", "H -1.257 -3.575 0.694", "H -0.433 2.831 -0.776", "H -0.229 -1.982 3.823", "H 1.303 -0.239 3.080", "H 1.109 -2.332 1.830", "H -1.821 -1.048 1.873", "H -0.991 0.388 1.934", "H -0.535 2.641 3.056", "H 0.411 2.253 1.856", "H 0.105 0.664 -2.333", "H -2.781 0.199 0.131", "H -1.174 2.974 0.582", "H 3.141 -1.087 -3.176", "H 2.928 -0.448 -1.767"], "saddle 4": ["N -0.093 -0.379 -2.232", "Si -0.545 -0.619 -0.335", "N -2.013 0.386 -0.578", "Si -0.722 -2.953 -0.548", "N -0.947 -0.622 1.654", "Si 0.379 -1.325 2.657", "O 3.088 0.905 -0.787", "P 1.784 1.429 -0.218", "O 0.959 2.235 -1.235", "O 1.914 2.130 1.124", "O 0.878 0.099 0.096", "O -0.515 2.310 2.199", "O -1.337 2.796 -0.300", "O 2.687 -1.227 -2.374", "H 0.825 -0.820 -2.441", "H -0.779 -0.733 -2.906", "H -1.720 1.673 -0.441", "H -2.430 0.308 -1.510", "H 0.602 -3.552 -0.855", "H -1.641 -3.247 -1.680", "H -1.264 -3.575 0.688", "H -0.392 2.701 -0.716", "H -0.247 -1.974 3.829", "H 1.274 -0.232 3.070", "H 1.082 -2.332 1.837", "H -1.849 -1.068 1.861", "H -1.047 0.373 1.931", "H -0.535 2.868 2.990", "H 0.442 2.280 1.895", "H 0.046 0.625 -2.418", "H -2.767 0.215 0.094", "H -1.156 2.828 0.680", "H 3.139 -1.074 -3.216", "H 2.903 -0.431 -1.813"]}, "run_times": ["search by a learned potential (OrbMol-v2) plus a model of solvation (34 atoms): 976 s on 32 vCPUs (AMD EPYC).", "convergence of saddles, with the descents to their ends, by B3LYP-D4 in C-PCM water, in PySCF, 10 runs (34 atoms): 452 to 2,226 s each on 16 vCPUs (AMD EPYC, Intel Xeon).", "relaxation of the lowest candidates by B3LYP-D4 in C-PCM water, in PySCF, 8 runs (34 atoms): 79 to 1,295 s each on 16 vCPUs (AMD EPYC, Intel Xeon).", "vibrations by B3LYP-D4 in C-PCM water, in PySCF, 12 runs (34 atoms): 1,034 to 1,736 s each on 32 vCPUs (AMD EPYC, Intel Xeon).", "def2-TZVPD single points in PySCF, in four functionals in SMD water, and in ωB97M-V also in C-PCM and a vacuum, 16 runs (34 atoms): 838 to 1,808 s each on 8 vCPUs (AMD EPYC, Intel Xeon).", "search by a learned potential (OrbMol-v2) plus a model of solvation, 7 runs (17 to 34 atoms): 90 to 1,413 s each on 16 vCPUs (AMD EPYC, Intel Xeon).", "relaxed scan of a bond by B3LYP-D4 in C-PCM water, in PySCF (34 atoms): 525 s on 16 vCPUs (AMD EPYC).", "relaxation of the lowest candidates by B3LYP-D4 in C-PCM water, in PySCF, 5 runs (7 to 17 atoms): 19 to 276 s each on 4 vCPUs (AMD EPYC, Intel Xeon).", "vibrations by B3LYP-D4 in C-PCM water, in PySCF, 4 runs (17 to 18 atoms): 169 to 291 s each on 16 vCPUs (AMD EPYC).", "def2-TZVPD single points in PySCF, in four functionals in SMD water, and in ωB97M-V also in C-PCM and a vacuum, 6 runs (7 to 18 atoms): 45 to 428 s each on 4 vCPUs (AMD EPYC, Intel Xeon).", "search by a learned potential (OrbMol-v2) plus a model of solvation, 2 runs (7 to 8 atoms): 22 to 161 s each on 4 vCPUs (AMD EPYC).", "vibrations by B3LYP-D4 in C-PCM water, in PySCF, 2 runs (7 to 8 atoms): 32 to 79 s each on 4 vCPUs (AMD EPYC).", "relaxation of the lowest candidates by B3LYP-D4 in C-PCM water, in PySCF (18 atoms): 351 s on 8 vCPUs (Intel Xeon)."]}